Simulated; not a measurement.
{"formula": "CaMgAuGa", "space_group": "Cmc2_1", "property": "Bader charges", "method": {"name": "r²SCAN, with Bader's analysis of the density", "program": "our DFT code", "known_error": "In our tests on over 100 crystals, our DFT code's and VASP's mean charges of an element differed by 0.01 e in the median, and by about 0.3 e at most, in perchlorates, where our DFT code's match a calculation with all the electrons."}, "notes": ["A Bader charge is not an oxidation state: in a salt it's usually smaller, and in an alloy it also counts how the atoms share the space.", "Our own script averages the atoms' charges, and gives any maximum of the density on a bond between two like atoms of a non-metal or metalloid to those atoms.", "Electrons between the atoms, as in an electride, count as an atom's unless the density has a maximum there.", "The values leave out spin–orbit coupling."], "structure": {"cell": {"a": 4.444, "b": 10.262, "c": 7.5}, "sites": [["Ca", "4a", 0, 0.0691, 0], ["Mg", "4a", 0, 0.3559, 0.1814], ["Au", "4a", 0, 0.2182, 0.4895], ["Ga", "4a", 0, 0.3544, 0.794]], "relaxed_in": "r²SCAN", "starting_structure": "a calculated one from the Open Quantum Materials Database"}, "values": {"mean_charges_e": {"Ca": 1.36, "Mg": 1.4, "Au": -2.09, "Ga": -0.67}, "mean_basin_volumes_Å3": {"Ca": 14.7, "Mg": 8.4, "Au": 35.0, "Ga": 27.4}}, "ground_state": {"method": "r²SCAN", "program": "our DFT code", "energy_above_hull_meV_per_atom": 49, "magnetic_order": "none"}, "run_times": {"this_property": ["Our DFT code, r²SCAN single point with Bader charges (8 atoms, 540 k-points): 26 s on 4 vCPUs (AMD EPYC)."]}}